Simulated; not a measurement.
{"formula": "C8H8O2Se", "space_group": "P-1", "property": "orbital make-up of the electronic states", "method": {"name": "r²SCAN+rVV10, with Löwdin's projections of the states", "program": "our DFT code", "known_error": "In our tests on 61 crystals, our DFT code and VASP agreed within 0.05 eV on a centre and 1 point on a share nine times in ten, but another choice of orbitals often changes a share by 10 to 60% of itself, and typically moves a centre by 0.1 eV, or by 0.3 for an early metal's d and 0.7 for a metal's p."}, "notes": ["Our DFT code projects the states on free atoms' orbitals, made orthogonal by Löwdin's method, and our own script averages over energy, so counts and shares are approximate.", "A shell's centre is the mean energy of the middle 80% of its filled states, over all its element's atoms, and its marks are the means around their 10% and 90% points. Its count includes its share of the bonds, so a formally empty shell has one too.", "Energies are from the valence-band top, and states are counted down to −12 eV. A shell may have gaps between its marks, so its centre is a mean and needn't be a level. Weight in a distant band can pull a mark far out, and the centre too.", "The shares of the highest filled and the lowest empty state are means over any states that are degenerate with them. Those within 0.3 eV can differ, since a flatter band nearby can outweigh that state.", "The rest of the states lies in shells that aren't named, such as most elements' outer s, or in no orbital, as between the atoms.", "These states are calculated without spin–orbit coupling, which would split Se 4p.", "The remaining notes are on the crystal's structure and ground state.", "In a crystal of molecules, the gap in r²SCAN+rVV10 was typically 35 to 45% narrower than by G₀W₀ in our tests."], "caution": "Some of these results are doubtful; see the notes after them.", "values": {"filled_shells": {"C 2p": {"electrons_per_atom": 2.7, "centre_eV": -5.1, "lower_mark_eV": -9.3, "upper_mark_eV": -1.7}, "H 1s": {"electrons_per_atom": 0.7, "centre_eV": -5.52, "lower_mark_eV": -10.0, "upper_mark_eV": -2.5}, "O 2p": {"electrons_per_atom": 4.5, "centre_eV": -4.58, "lower_mark_eV": -8.1, "upper_mark_eV": -1.5}, "Se 4p": {"electrons_per_atom": 3.4, "centre_eV": -3.17, "lower_mark_eV": -7.7, "upper_mark_eV": -1.0}}, "shares_within_0.3_eV_of_the_valence_band_top_percent": {"C 2p": 67, "O 2p": 26, "H 1s": 4, "Se 4p": 1, "the rest": 1}, "shares_within_0.3_eV_of_the_conduction_band_bottom_percent": {"C 2p": 61, "O 2p": 21, "Se 4p": 13, "the rest": 4}, "shares_of_the_highest_filled_state_percent": {"C 2p": 68, "O 2p": 26, "H 1s": 4, "Se 4p": 1, "the rest": 1}, "shares_of_the_lowest_empty_state_percent": {"C 2p": 59, "O 2p": 22, "Se 4p": 15, "the rest": 4}}, "structure": {"cell": {"a": 7.677, "b": 7.969, "c": 12.62, "alpha": 75.32, "beta": 77.32, "gamma": 89.47}, "sites": [["C", "2i", 0.01, 0.3018, 0.448], ["C", "2i", 0.0291, 0.4122, 0.3405], ["C", "2i", 0.1171, 0.8946, 0.3852], ["C", "2i", 0.1319, 0.5639, 0.7106], ["C", "2i", 0.1242, 0.8852, 0.1088], ["C", "2i", 0.1458, 0.7893, 0.4841], ["C", "2i", 0.2023, 0.4791, 0.2956], ["C", "2i", 0.1996, 0.2047, 0.1066], ["C", "2i", 0.2056, 0.0484, 0.06], ["C", "2i", 0.222, 0.3719, 0.0108], ["C", "2i", 0.2644, 0.722, 0.6574], ["C", "2i", 0.2993, 0.0655, 0.9496], ["C", "2i", 0.3129, 0.7651, 0.5284], ["C", "2i", 0.3874, 0.2155, 0.8745], ["C", "2i", 0.3886, 0.3759, 0.9165], ["C", "2i", 0.457, 0.1908, 0.7693], ["H", "2i", 0.0379, 0.8472, 0.1928], ["H", "2i", 0.0736, 0.2018, 0.1678], ["H", "2i", 0.0907, 0.5454, 0.8017], ["H", "2i", 0.1034, 0.3817, 0.9754], ["H", "2i", 0.1979, 0.4458, 0.6975], ["H", "2i", 0.2205, 0.9796, 0.3216], ["H", "2i", 0.2048, 0.8355, 0.6819], ["H", "2i", 0.246, 0.5665, 0.2119], ["H", "2i", 0.2281, 0.4843, 0.0446], ["H", "2i", 0.3071, 0.2027, 0.1516], ["H", "2i", 0.3864, 0.6988, 0.6887], ["H", "2i", 0.386, 0.6581, 0.5018], ["H", "2i", 0.3951, 0.4926, 0.8477], ["H", "2i", 0.4016, 0.8818, 0.4935], ["H", "2i", 0.5086, 0.382, 0.9495], ["H", "2i", 0.4735, 0.7069, 0.3022], ["O", "2i", 0.042, 0.1045, 0.6355], ["O", "2i", 0.1476, 0.7677, 0.0524], ["O", "2i", 0.3237, 0.4366, 0.3539], ["O", "2i", 0.4392, 0.0384, 0.7516], ["Se", "2i", 0.2128, 0.2656, 0.5045], ["Se", "2i", 0.2964, 0.8731, 0.8942]], "relaxed_in": "r²SCAN+rVV10", "starting_structure": "a measured one from the Crystallography Open Database"}, "ground_state": {"method": "r²SCAN+rVV10", "program": "our DFT code", "energy_above_hull_meV_per_atom": 226, "magnetic_order": "none"}, "notes_on_the_results": {"notes": ["What a shell has below the lowest energy that is counted, as in the 2s bands of N, O and F, is left out, so its count can be short. That limit may run through a band here, so the marks and centres of H 1s may depend on it.", "The remaining notes are on the crystal's structure and ground state.", "Its volume ends 7% smaller than in the measured structure from which it began. The calculation leaves out thermal and zero-point expansion."]}, "run_times": {"this_property": ["Our DFT code, r²SCAN+rVV10 single point with density of states (76 atoms, 48 k-points, 320-point k-mesh for the density of states): 2.6 min on 16 vCPUs (AMD EPYC)."]}}